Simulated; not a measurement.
{"formula": "YRuPd2Ga4", "space_group": "R-3m", "property": "Mössbauer parameters", "of": {"nucleus": "99Ru"}, "method": {"name": "r²SCAN", "program": "dft", "known_error": "In our tests its isomer shifts missed 11 measured ones by 0.06 mm/s on average, of a range of 1.9."}, "notes": ["The parameters are for atoms at rest. Velocities are for the γ ray of 89.4 keV. The coupling is eQVzz, for the excited level's tabulated quadrupole moment Q of +231 mb (Stone, IAEA, INDC(NDS)-0833, 2021).", "The isomer shift is against Ru metal, from the density at the nucleus by a straight line that is fitted to the measured shifts of 11 sites. Four of those are complex ions, which we calculated in salts of our own choice. We haven't compared this nucleus's calculated couplings with measured ones."], "caution": "Some of these results are doubtful; see the notes after them.", "structure": {"cell": {"a": 4.212, "c": 26.157}, "sites": [["Y", "3a", 0, 0, 0], ["Ru", "3b", 0, 0, 0.5], ["Pd", "6c", 0, 0, 0.2367], ["Ga", "6c", 0, 0, 0.1337], ["Ga", "6c", 0, 0, 0.4003]], "relaxed_in": "r²SCAN", "starting_structure": "a calculated one from the Alexandria database"}, "values": {"sites": {"Ru": {"isomer_shift_mm_per_s": -0.59, "quadrupole_coupling_mm_per_s": -0.05, "Vzz_1e21_V_per_m2": -0.63, "asymmetry": 0, "Vzz_axis": "along c (towards a neighbouring Ga)"}}}, "ground_state": {"method": "r²SCAN", "program": "dft", "energy_above_hull_meV_per_atom": 82, "magnetic_order": "none"}, "notes_on_the_results": {"notes": ["At Ru, a coarser mesh of k-points changes the quadrupole coupling by 0.01 mm/s.", "By Löwdin's projections, Ru's d orbitals hold 7.61 electrons, and dxy + dx²−y² − (dxz + dyz)/2 − dz² is +0.07, with z along the axis of Vzz. These counts move charge from anions to cations, so they compare only between sites with like neighbours, and to about 0.03 electron. A positive imbalance makes Vzz more positive, but uneven p orbitals, which aren't counted, often outweigh it."]}, "run_times": {"this_property": ["r²SCAN single point with electric field gradients (8 atoms, 3,200 k-points): 23 s on 16 vCPUs (Intel Xeon).", "r²SCAN single point with electric field gradients (8 atoms, 1,350 k-points): 58 s on 4 vCPUs (Intel Xeon).", "r²SCAN single point (8 atoms, 722 k-points): 27 s on 4 vCPUs (Intel Xeon).", "Together these used 12 vCPU-minutes."]}}